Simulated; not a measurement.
{"formula": "V12GaAl3", "space_group": "Pmmm", "property": "electric field gradients and quadrupole couplings", "method": {"name": "r²SCAN", "program": "dft", "known_error": "In our tests on 74 crystals, none a known magnet or with a U, 83 quadrupole couplings lay typically 10% from the measured ones, but small ones can be far off, and in four salts with nearly degenerate d orbitals Fe's Mössbauer splittings were mostly 1.6 to 3 times too large."}, "notes": ["The gradients are for atoms at rest. Vzz is the tensor's principal value of largest size. A coupling is the size of eQVzz/h, for the isotope's tabulated quadrupole moment Q (Stone, IAEA, INDC(NDS)-0833, 2021). A site's number counts its element's sites in the structure's order.", "The gradients are those of the magnetic state, whose order, uneven filling of the orbitals or slight distortion can give a site a gradient or an asymmetry that the structure's symmetry forbids. Where it makes a site's atoms differ, the largest is given. An NQR line leaves out the hyperfine field of that order, which would split it.", "The remaining notes are on the crystal's structure and ground state.", "r²SCAN can give a metal moments that are too large, or that the real one lacks, and can choose the wrong order."], "caution": "Some of these results are doubtful; see the notes after them.", "structure": {"cell": {"a": 4.816, "b": 4.805, "c": 9.579}, "sites": [["V", "2i", 0.2505, 0, 0], ["V", "2j", 0.2534, 0, 0.5], ["V", "2r", 0, 0.5, 0.1242], ["V", "2r", 0, 0.5, 0.3723], ["V", "4v", 0.5, 0.2477, 0.2501], ["Ga", "1f", 0.5, 0.5, 0], ["Al", "1h", 0.5, 0.5, 0.5], ["Al", "2q", 0, 0, 0.25]], "relaxed_in": "r²SCAN", "starting_structure": "a calculated one from the Alexandria database"}, "values": {"sites": {"V1": {"Vzz_1e21_V_per_m2": 2.19, "asymmetry": 0.85, "isotope": "51V", "quadrupole_coupling_size_MHz": 2.76, "highest_NQR_line_MHz": 0.545}, "V2": {"Vzz_1e21_V_per_m2": 3.29, "asymmetry": 0.23, "isotope": "51V", "quadrupole_coupling_size_MHz": 4.13, "highest_NQR_line_MHz": 0.881}, "V3": {"Vzz_1e21_V_per_m2": 2.44, "asymmetry": 0.88, "isotope": "51V", "quadrupole_coupling_size_MHz": 3.07, "highest_NQR_line_MHz": 0.602}, "V4": {"Vzz_1e21_V_per_m2": 2.88, "asymmetry": 0.39, "isotope": "51V", "quadrupole_coupling_size_MHz": 3.62, "highest_NQR_line_MHz": 0.763}, "V5": {"Vzz_1e21_V_per_m2": 2.4, "asymmetry": 0.27, "isotope": "51V", "quadrupole_coupling_size_MHz": 3.01, "highest_NQR_line_MHz": 0.641}, "Ga": {"Vzz_1e21_V_per_m2": 0.26, "asymmetry": 0.21, "isotope": "69Ga", "quadrupole_coupling_size_MHz": 1.07, "highest_NQR_line_MHz": 0.539}, "Al1": {"Vzz_1e21_V_per_m2": 0.2, "asymmetry": 0.81, "Vzz_axis": "along a", "isotope": "27Al", "quadrupole_coupling_size_MHz": 0.711, "highest_NQR_line_MHz": 0.194}, "Al2": {"Vzz_1e21_V_per_m2": -0.35, "asymmetry": 0.94, "Vzz_axis": "at 24° to its shortest bond (to V)", "isotope": "27Al", "quadrupole_coupling_size_MHz": 1.25, "highest_NQR_line_MHz": 0.335}}}, "ground_state": {"method": "r²SCAN", "program": "dft", "energy_above_hull_meV_per_atom": 83, "magnetic_order": "antiferromagnetic"}, "notes_on_the_results": {"notes": ["By Löwdin's projections, Al1's p orbital along the axis of Vzz holds 0.94 electrons, and the two across it 0.94 each on average; Al2's p orbital along the axis of Vzz holds 0.95 electrons, and the two across it 0.93 each on average. These counts move charge from anions to cations, so they compare only between sites with like neighbours, and to about 0.03 electron. In our tests an imbalance of under 0.2 electron followed the gradient poorly.", "At V1, V2, V3, V4, V5 and Ga, a coarser mesh of k-points may change the gradient by up to a quarter, or by 0.04 × 10²¹ V/m² where it is small.", "Where the asymmetry is near 1, Vzz's sign and axis say little.", "The remaining notes are on the crystal's structure and ground state.", "In its magnetic order, a distortion shifts atoms by up to 0.04 Å, which is averaged out in the structure that is given."]}, "run_times": {"this_property": ["r²SCAN single point with electric field gradients, 2 runs (32 atoms, spin-polarised): 2.1 min (108 k-points) and 4.9 min (224 k-points) on 16 vCPUs (AMD EPYC).", "r²SCAN single point (32 atoms, 240 k-points, spin-polarised): 4.7 min on 16 vCPUs (AMD EPYC).", "Together these used 3.1 vCPU-hours."]}}